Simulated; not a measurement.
{"formula": "Co3Sn2S2", "space_group": "R-3m", "property": "relaxed structure and ground state", "method": {"name": "PBE+U (U = 3.32 eV on Co)", "program": "dft", "in_general": "The crystal is relaxed with density functional theory in a plane-wave PAW code, using PBE+U, with spin. That is PBE, a GGA functional, with Dudarev's U of 2.4 eV on V, 2.8 eV on Cr, 3.9 eV on Mn, 3.5 eV on Fe, 3.32 eV on Co, 6.2 eV on Ni, 4.38 eV on Mo and 6.2 eV on W. DFT starts from a learned potential's guess (PET-MAD or PET-OMat) where that lies near the starting structure, and from the starting structure too where the guess goes far. A few collinear magnetic orders are tried wherever a moment survives, and the relaxation keeps the starting symmetry unless such an order, or an order of the orbitals, lowers it. All this is at 0 K, for perfectly ordered crystals, without zero-point energy, spin–orbit coupling or long-range dispersion forces. Each U acts on the metal's d orbitals, made orthogonal to its neighbours' orbitals. The values are those that Wang et al. use (2021, Sci. Rep. 11, 15496), but we refitted V's, Cr's and Fe's to measured enthalpies, since theirs act on other orbitals and are too strong on these. With a U the d electrons can settle in several states. So where a magnetic ion's electrons have a choice of orbitals, or a magnet has little or no gap, the DFT code searches for the lowest state within the cell. Where its orbitals have less symmetry than the crystal, the atoms are free to follow.", "caveats": ["The U was chosen for oxides and halides, and favours moments. In our tests of r²SCAN+U the alloy FeAl, which has no magnetic order, got 2.7 μB on Fe."]}, "notes": ["The U was chosen for oxides and halides, and favours moments. In our tests of r²SCAN+U the alloy FeAl, which has no magnetic order, got 2.7 μB on Fe."], "caution": "Some of these results are doubtful; see the notes after them.", "structure": {"cell": {"a": 5.512, "c": 13.487}, "sites": [["Co", "9d", 0.5, 0, 0.5], ["Sn", "3a", 0, 0, 0], ["Sn", "3b", 0, 0, 0.5], ["S", "6c", 0, 0, 0.283]], "relaxed_in": "PBE+U (U = 3.32 eV on Co)", "starting_structure": "a measured one from the Crystallography Open Database", "before_relaxation": {"space_group": "R-3m", "cell": {"a": 5.357, "c": 13.127}, "sites": [["Co", "9d", 0.5, 0, 0.5], ["Sn", "3a", 0, 0, 0], ["Sn", "3b", 0, 0, 0.5], ["S", "6c", 0, 0, 0.283]]}}, "values": {"volume_Å3_per_atom": 16.9, "density_g_per_cm3": 6.71, "band_gap_eV": 0.0, "magnetic_order": "ferromagnetic", "net_spin_moment_μB_per_formula_unit": 3.08, "largest_atomic_spin_moment_μB": 1.23}, "measured": ["Measured at an unlisted temperature: a = 5.357 Å and c = 13.127 Å (Solid State Sciences 11, 513, 2009; COD 1528948). The relaxed volume is 8.8% larger. In the measured cell, the relaxed fractional coordinates put every atom within 0.01 Å of its measured place."], "notes_on_the_results": {"notes": ["Relaxed Co₃Sn₂S₂: space group R-3m, 7 atoms in the primitive cell, 16.90 Å³ per atom, 6.71 g/cm³", "Neighbours: Co has 2 S at 2.23 Å (180° apart), 4 Sn (2 at 2.75 and 2 at 2.76 Å) and 4 Co at 2.76 Å. Sn1 has 6 Co at 2.75 Å and 6 S at 3.25 Å [2 more S at 3.82 Å]. Sn2 has 6 Co at 2.76 Å and 2 S at 2.93 Å. S has 3 Co at 2.23 Å and 4 Sn (1 at 2.93 and 3 at 3.25 Å). The shortest Sn–Sn distance is 3.90 Å.", "Formation energy: not given, since in PBE+U it is measured from an energy of Co fitted to oxides and halides, which may not hold here. In our tests in r²SCAN+U such fitted energies put FeS₂, MoS₂, VN, WC and NiAl 0.3 to 0.6 eV per atom above their measured enthalpies.", "Energy above competing phases: not given, for the same reason.", "Magnetism: ferromagnetic, with a net moment of 3.08 μB per formula unit (μ₀M = 0.304 T). The moments within atomic spheres, whose radii are about 0.4 of each atom's shortest bond and so grow with it, are Co 1.23, Sn2 −0.14, S −0.08 μB.", "This is the lowest state found from nine collinear starts. On the structure relaxed from parallel spins, rougher runs with fewer k-points give the states these energies in meV per Co, by the share of Co–Co pairs that are opposed: parallel, 0; none at 2.76 Å and 1/4 at 4.77 Å, +12.4; none at 2.76 Å and half at 4.77 Å, +28; 2/3 at 2.76 Å and half at 4.77 Å, +71. With each relaxed and with the full k-points, the best other state of short period lies 29 meV per Co higher. An order that turns over less often, as with two layers up and two down, or unevenly, as with one spin in four, lies closer to parallel spins, at +13.4 meV per Co with the full k-points, but isn't counted as the best other state. The list leaves out further states, from +80 up.", "Occupations of the d shells' natural orbitals, out of 1 for each spin, with U = 3.32 eV on Co: Co, majority 0.97 × 2, 0.95, 0.93, 0.79 and minority 0.95, 0.92, 0.89, 0.36, 0.19.", "These electrons may settle in several states, and this is the lowest that a search found in this cell.", "Band gap (PBE+U): none, so it is a metal. Its electrons could fill whole bands, but these overlap the next by at least 0.89 eV. The density of states at the Fermi level, averaged over about 0.1 eV, is 0.30 per eV per atom. Its spin polarisation is 11%, in favour of the majority spin. It is on the verge of being a half-metal, and isn't counted as one: the minority spin has a gap of 0.93 eV, with the Fermi level within 0.05 eV of its lower edge."], "on_the_method": {"caveats": ["Formation energy: not given, since in PBE+U it is measured from an energy of Co fitted to oxides and halides, which may not hold here. In our tests in r²SCAN+U such fitted energies put FeS₂, MoS₂, VN, WC and NiAl 0.3 to 0.6 eV per atom above their measured enthalpies."]}}, "run_times": {"this_calculation": ["PBE+U single point, 14 runs: from 7 s (7 atoms, 50 k-points, spin-polarised, light settings) to 35 s (7 atoms, 7×7×7 k-mesh, spin-polarised, light settings) on 4 vCPUs (Intel Xeon), summing to 4.0 min.", "PBE+U single point, 7 runs (spin-polarised): from 16 s (14 atoms, 216 k-points, light settings) to 51 s (28 atoms, 196 k-points) on 16 vCPUs, summing to 3.8 min.", "PBE+U search for the lowest filling of the orbitals, 3 runs (7 atoms, spin-polarised, light settings): from 5 s (3×3×3 k-mesh) to 82 s (16 k-points) on 4 vCPUs (Intel Xeon), summing to 2.0 min.", "PBE+U relaxation (7 atoms, 7×7×7 k-mesh, spin-polarised, 6 steps): 26 s on 4 vCPUs (Intel Xeon).", "PBE+U relaxation, 3 runs (spin-polarised): from 18 s (14 atoms, 196 k-points, 5 steps) to 23 s (7 atoms, 7×7×7 k-mesh, 7 steps) on 16 vCPUs, summing to 59 s.", "PBE+U single point with band energies (7 atoms, 784 k-points, bands at 189 k-points, spin-polarised): 22 s on 16 vCPUs (Intel Xeon).", "PBE+U single point with band energies (7 atoms, 784 k-points, bands at 18 k-points, spin-polarised): 20 s on 4 vCPUs (Intel Xeon).", "Together these used 1.8 vCPU-hours."]}}